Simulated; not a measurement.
{"formula": "Bi2Te2BrCl", "space_group": "P3m1", "property": "electric field gradients and quadrupole couplings", "method": {"name": "r²SCAN+rVV10", "program": "dft", "known_error": "In our tests on 74 crystals, 83 quadrupole couplings of various elements lay typically 10% from the measured ones, and within 25% four times in five, though small ones can be far off."}, "notes": ["The gradients are for atoms at rest. Vzz is the tensor's principal value of largest size. A coupling is the size of eQVzz/h, for the isotope's tabulated quadrupole moment Q (Stone, IAEA, INDC(NDS)-0833, 2021, and for Bi arXiv:2503.19488). A site's number counts its element's sites in the structure's order. The gradients are calculated with harder PAW data than usual, which can change the gradients at elements other than Bi by about a tenth.", "Spin–orbit coupling is left out, which can move the gradients at and beside Bi and Te. In our tests it moved some heavy elements' by next to nothing, and Bi's in Bi₂Se₃ by over half.", "The remaining notes are on the crystal's structure and ground state.", "The ground state's two gaps alone don't show whether spin–orbit coupling has inverted the bands.", "Without spin–orbit coupling, the gap in r²SCAN+rVV10 of a compound of Pb, Bi or Po can be far wider than the real one, as it is in PbTe and Bi₂Te₃.", "With spin–orbit coupling a gap in r²SCAN+rVV10 is usually too narrow, unless the bands are inverted, so it needn't be nearer the real one than the gap without."], "structure": {"cell": {"a": 4.269, "c": 12.949}, "sites": [["Bi", "1a", 0, 0, 0], ["Bi", "1b", "1/3", "2/3", 0.486], ["Te", "1a", 0, 0, 0.3516], ["Te", "1b", "1/3", "2/3", 0.8655], ["Br", "1c", "2/3", "1/3", 0.6312], ["Cl", "1c", "2/3", "1/3", 0.1282]], "relaxed_in": "r²SCAN+rVV10", "starting_structure": "a calculated one from the Open Quantum Materials Database"}, "values": {"sites": {"Bi1": {"Vzz_1e21_V_per_m2": -0.42, "asymmetry": 0.0, "Vzz_axis": "along c", "isotope": "209Bi", "quadrupole_coupling_size_MHz": 4.28, "highest_NQR_line_MHz": 0.713}, "Bi2": {"Vzz_1e21_V_per_m2": 2.83, "asymmetry": 0.0, "Vzz_axis": "along c", "isotope": "209Bi", "quadrupole_coupling_size_MHz": 28.8, "highest_NQR_line_MHz": 4.81}, "Te1": {"Vzz_1e21_V_per_m2": -4.95, "asymmetry": 0.0}, "Te2": {"Vzz_1e21_V_per_m2": -6.53, "asymmetry": 0.0}, "Br": {"Vzz_1e21_V_per_m2": 4.34, "asymmetry": 0.0, "isotope": "79Br", "quadrupole_coupling_size_MHz": 32.4, "highest_NQR_line_MHz": 16.2}, "Cl": {"Vzz_1e21_V_per_m2": -0.088, "asymmetry": 0.0, "isotope": "35Cl", "quadrupole_coupling_size_MHz": 0.174, "highest_NQR_line_MHz": 0.087}}}, "ground_state": {"method": "r²SCAN+rVV10", "program": "dft", "energy_above_hull_meV_per_atom": 0, "magnetic_order": "none"}, "notes_on_the_results": {"notes": ["By Löwdin's projections, Bi1's p orbital along the axis of Vzz holds 0.78 electrons, and the two across it 0.79 each on average; Bi2's p orbital along the axis of Vzz holds 0.80 electrons, and the two across it 0.82 each on average. These counts move charge from anions to cations, so they compare only between sites with like neighbours, and to about 0.03 electron. In our tests an imbalance of under 0.2 electron followed the gradient poorly."]}, "run_times": {"this_property": ["r²SCAN+rVV10 single point with electric field gradients (6 atoms, 225 k-points, 800 eV cutoff): 30 s on 4 vCPUs (AMD EPYC).", "r²SCAN+rVV10 single point (6 atoms, 225 k-points): 32 s on 4 vCPUs (Intel Xeon).", "Together these used 4.1 vCPU-minutes."]}}